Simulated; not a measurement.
{"formula": "Hg5Te4Se", "space_group": "R3m", "property": "band gap", "method": {"name": "HSE06, without phonons or spin–orbit coupling, but for the values that name the coupling", "program": "dft", "known_error": "In our tests HSE06 closed several narrow gaps, of up to 0.3 eV, and an optical one of 0.75 eV. A zero can also be false where the real crystal has a lower symmetry."}, "notes": ["The calculation keeps the crystal's symmetry, so it could miss a gap that needs orbitals or charges to order, or atoms to pair."], "caution": "The crystal's structure or ground state is in some doubt; see the notes after the results.", "structure": {"cell": {"a": 4.564, "c": 55.823}, "sites": [["Hg", "3a", 0, 0, 0], ["Hg", "3a", 0, 0, 0.1968], ["Hg", "3a", 0, 0, 0.3942], ["Hg", "3a", 0, 0, 0.5983], ["Hg", "3a", 0, 0, 0.7953], ["Te", "3a", 0, 0, 0.1464], ["Te", "3a", 0, 0, 0.5478], ["Te", "3a", 0, 0, 0.7449], ["Te", "3a", 0, 0, 0.9492], ["Se", "3a", 0, 0, 0.3464]], "relaxed_in": "r²SCAN+rVV10", "starting_structure": "a calculated one from the Alexandria database"}, "values": {"band_gap_eV": 0.0, "band_gap_with_spin_orbit_eV": 0.0}, "ground_state": {"method": "r²SCAN+rVV10", "program": "dft", "energy_above_hull_meV_per_atom": 14, "band_gap_eV": 0.0, "band_gap_with_spin_orbit_eV": 0.0, "magnetic_order": "none"}, "notes_on_the_results": {"notes": ["The bands touch, cross or nearly do, so any gap is under 0.05 eV.", "The band edges aren't followed once the gap has closed, so how far the bands overlap or have crossed is unknown.", "When HSE06 is made self-consistent with spin–orbit coupling, any gap is still under 0.05 eV.", "The remaining notes are on the crystal's structure and ground state.", "The ground state's bands, in r²SCAN+rVV10, touch or overlap only slightly, and that functional can close a real gap."]}, "run_times": {"this_property": ["HSE06 single point with band energies (10 atoms, 49 k-points, bands at 2 k-points): 76 s on 16 vCPUs (AMD EPYC).", "HSE06+SOC single point with band energies (10 atoms, 49 k-points, bands at 2 k-points): 4.0 min on 32 vCPUs (AMD EPYC).", "Together these used 2.5 vCPU-hours."]}}